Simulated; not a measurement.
{"formula": "WSeS", "space_group": "P-6m2", "property": "surface energy and band edges", "of": {"face": "(0 0 0 1)", "terminations": ["Se, with W at 1.69 Å beneath it as cut", "S, with W at 1.54 Å beneath it as cut"]}, "method": {"name": "r²SCAN+rVV10 on a slab, with HSE06 for the band edges that are marked so", "program": "dft", "known_error": "In our tests on ten faces, ionisation energies were on average 0.4 eV off in HSE06 and 0.8 in r²SCAN, and up to 1.1 and 1.7 too low (MgO), and seven faces' affinities 0.3 and 0.4 eV off on average, and up to 0.9 and 1.2; the surface energy is untested."}, "notes": ["Layers, chains or molecules can stay where they began, with forces under the limit, so the outer atoms' moves are unsure.", "The cut breaks no bond between nearest neighbours.", "The slab's two sides differ, so its energy and stress are their means, and any pair of numbers is in the order of the terminations.", "The slab is bare and stoichiometric. A learned potential (PET-OMat) chose its cut, and r²SCAN+rVV10 relaxed it from the crystal's own positions, with its middle held. A reconstruction may have been missed.", "The remaining notes are on the crystal's structure and ground state.", "With spin–orbit coupling a gap in r²SCAN+rVV10 is usually too narrow, so it needn't be nearer the real one than the gap without."], "caution": "The crystal's structure or ground state is in some doubt; see the notes after the results.", "structure": {"cell": {"a": 3.232, "c": 12.826}, "sites": [["W", "1a", 0, 0, 0], ["W", "1d", "1/3", "2/3", 0.5], ["Se", "2g", 0, 0, 0.3682], ["S", "2h", "1/3", "2/3", 0.1203]], "relaxed_in": "r²SCAN+rVV10", "starting_structure": "a calculated one from the Alexandria database", "slab": {"atoms": 12, "thickness_A": 25.7, "surface_cell": {"a": 3.23, "b": 3.23, "gamma": 120.0}}}, "values": {"mean_surface_energy_J_per_m2": 0.2, "cleavage_energy_meV_per_A2": 24.8, "ionisation_energy_eV": [5.14, 5.2], "electron_affinity_eV": [4.3, 4.36], "ionisation_energy_hse06_eV": [5.31, 5.36], "electron_affinity_hse06_eV": [4.13, 4.18], "mean_tensile_surface_stress_averaged_over_directions_N_per_m": 0.0, "outer_atoms_move_out_from_slab_middle_A": [{"Se": 0.0}, {"S": 0.0}]}, "ground_state": {"method": "r²SCAN+rVV10", "program": "dft", "energy_above_hull_meV_per_atom": 13, "magnetic_order": "none"}, "notes_on_the_results": {"notes": ["The values leave out spin–orbit coupling, which takes the crystal's gap from 0.84 to 0.73 eV, and can move both band edges.", "The remaining notes are on the crystal's structure and ground state.", "The crystal's relaxation began in space group P3m1 with 6 atoms in the primitive cell, and ended within 0.03 Å of the higher symmetry of space group P-6m2.", "At its size, the gap in r²SCAN+rVV10 is typically 20 to 40% too narrow, by our tests, and can be under half the real one."]}, "run_times": {"this_property": ["The learned potential PET-OMat, first guess at the structure, which DFT may not use (6 atoms): 7 s on 4 vCPUs (Intel Xeon).", "The learned potential PET-OMat, screening and relaxations of candidate slabs (at most 128 atoms, 14 faces): 2.4 min on 16 vCPUs (Intel Xeon).", "r²SCAN+rVV10 single point, 5 runs: from 6 s (6 atoms, 25 k-points, cell with vacuum) to 17 s (12 atoms, 81 k-points, cell with vacuum) on 4 vCPUs (AMD EPYC), summing to 54 s.", "r²SCAN+rVV10 relaxation in a fixed cell (6 atoms, 49 k-points, cell with vacuum, 3 steps): 11 s on 4 vCPUs (AMD EPYC).", "r²SCAN+rVV10 relaxation in a fixed cell (12 atoms, 49 k-points, cell with vacuum, 2 steps): 7 s on 16 vCPUs (AMD EPYC).", "r²SCAN+rVV10 single point with band energies, 2 runs: 8 s (6 atoms, 243 k-points, bands at 1 k-point) and 20 s (12 atoms, 81 k-points, bands at 19 k-points, cell with vacuum) on 4 vCPUs (AMD EPYC).", "HSE06 single point with band energies (6 atoms, 243 k-points, bands at 1 k-point): 56 s on 16 vCPUs (AMD EPYC).", "HSE06 single point, 2 runs (6 atoms): 16 s (25 k-points, cell with vacuum) and 23 s (243 k-points) on 16 vCPUs (AMD EPYC).", "Together these used 72 vCPU-minutes."]}}